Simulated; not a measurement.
{"formula": "Sc2FeCuC", "space_group": "P4/mmm", "property": "optical response and colour of a metal", "method": {"name": "r²SCAN", "program": "dft", "known_error": "In our tests on 21 metals, its reflectance near 633 nm missed the measured one by 4 percentage points in the median, but by 19 to 28 in copper, TiN and AuAl₂, and in an earlier test by 38 in VN."}, "notes": ["The spectrum is that of independent particles, without local fields or spin–orbit coupling. The free electrons' damping isn't calculated, but taken as 0.1 eV. The transitions between bands are smeared by 0.1 eV, and their lifetimes, which would smooth peaks and dips, are left out.", "A reflectance is a flat surface's at normal incidence, and the colour is that of its mirror reflection in daylight. They and ε are means over polarisations. The film is free-standing and has that mean ε, and the sunlight is AM1.5G. The sphere is far smaller than the wavelength, and a value for a range is a mean over photon energy. The dip is the lowest clear local minimum from 390 to 750 nm, and its place is only rough.", "r²SCAN puts the filled d bands of Cu too high, so any transitions from them begin too low, in a true metal by some tenths of an eV. These are the figures of the magnetic order that is given, and can change much with that order. The plasma energy and colour can be far off if the moments are false.", "The lowest plasmon is taken as the first energy at which ε₁ rises through zero with an ε₂ under 2, or under 5 if that zero is sharp. The strongest peak of energy loss can lie far higher. Over 8 eV ε₁ often grazes zero, so the plasmon can be many eV wide, and another zero could have counted. Its energy hasn't been tested against measurement.", "The remaining notes are on the crystal's structure and ground state.", "r²SCAN puts the magnetic metals Cr, Fe and Co too low in energy beside many of their compounds, so one that has been made can seem unstable, most of all where that element is among its competing phases.", "r²SCAN can give a metal moments that are too large, or that the real one lacks, and can choose the wrong order."], "values": {"unscreened_plasma_energy_of_free_electrons_eV": 3.0, "least_unscreened_plasma_energy_over_polarisations_eV": 2.87, "polarisation_of_plasmon_and_onset": "along c", "lowest_plasmon_eV": 8.53, "interband_onset_eV": null, "reflectance_percent": {"450 nm": 43, "550 nm": 43, "633 nm": 43, "650 nm": 43}, "permittivity_at_633_nm": {"ε1": 3.9, "ε2": 13}, "dip_in_reflectance": {"wavelength_nm": 410, "reflectance_percent": 39}, "interband_ε2": {"0.5 eV": 55, "0.75 eV": 35, "1 eV": 19, "1.25 eV": 15, "1.5 eV": 14, "2 eV": 13, "3 eV": 9.6, "5 eV": 7.2}, "colour_CIELAB": {"L*": 72, "a*": -1, "b*": 0, "C*": 1}, "sunlight_absorbed_by_an_opaque_piece_percent": 50, "daylight_through_a_10_nm_film_percent": 32, "width_of_hyperbolic_range_eV": 0.0, "absorption_of_a_small_sphere_in_water_um2_per_um3": {"400 to 700 nm": 17, "700 to 1350 nm": 8.6}, "mean_interband_ε2_from_800_to_2500_nm": 25}, "structure": {"cell": {"a": 4.535, "c": 3.65}, "sites": [["Sc", "2e", 0, 0.5, 0.5], ["Fe", "1a", 0, 0, 0], ["Cu", "1c", 0.5, 0.5, 0], ["C", "1b", 0, 0, 0.5]], "relaxed_in": "r²SCAN", "starting_structure": "a calculated one from the Alexandria database"}, "ground_state": {"method": "r²SCAN", "program": "dft", "energy_above_hull_meV_per_atom": 78, "magnetic_order": "antiferromagnetic"}, "notes_on_the_results": {"notes": ["The free electrons' plasma energy is 3.00 eV (2.9 across c and 3.3 along c). The plasmon is given for light polarised along c, where the crystal conducts best. That polarisation's ε₁ first rises through zero at 0.91 eV, but with an ε₂ of 19 that is too damped to count as a plasmon. The lowest zero that is sharp, or has little loss, is the plasmon at 8.53 eV.", "For light polarised along c, the ε₂ of the transitions between bands is already over 1 at 0.3 eV, the lowest energy that is looked at, so no onset is given. A clear window, in which it stays under 1 just above the plasmon, is looked for only where the plasmon lies under 5 eV.", "At 633 nm, depending on the polarisation, it reflects 40% across c and 48% along c, a contrast of 8 points.", "The absorption of a small sphere of it in water has no strong, clear peak between 0.5 and 5 eV, but rises to 60 μm² per μm³ by 5 eV. The sphere's plasmon needs ε₁ near −3.5 and a small ε₂.", "From 2.59 eV to 3.97 eV, ε₁ is negative for one polarisation and positive for another, and that is the widest of several such stretches. But to count as hyperbolic it has to be larger in size than ε₂ in both, and no such range is 0.05 eV wide. Within that stretch it comes nearest at 2.96 eV, where ε is 3.3 + 7.8i across c and −4.6 + 14i along c."]}, "run_times": {"this_property": ["r²SCAN single point with independent-particle optics (10 atoms, 576 k-points, 140 bands, k·p interpolation between the k-points, spin-polarised): 3.5 min on 4 vCPUs (AMD EPYC)."]}}